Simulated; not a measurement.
{"formula": "Hf10Ga3Sb3", "space_group": "P-62m", "property": "relaxed structure and formation energy", "method": {"name": "r²SCAN", "program": "dft", "known_error": "On alloys and other crystals with few anions or none in our tests, it missed measured formation enthalpies by 0.05 eV per atom and volumes by 1.5% on average. Its competing phases and elements may have used any of our builds. Put on one zero, their energies agreed within 0.13 meV per atom in nine of ten, but about one magnetic run in fifty ended in another state."}, "notes": ["A learned potential took the relaxation's first steps, and DFT finished it. No distortion of lower symmetry was looked for, except any that an order of spins or orbitals brings, so the crystal may be unstable against one.", "The values with spin–orbit coupling rest on a further run, with no atom moved. All the others leave it out.", "The hull is built from a list of measured and predicted phases of these elements, in the same method. Most of those were relaxed by a learned potential and then loosely by DFT, which in a few left the potential's cell as it was.", "In our tests the cohesive energies of 22 transition metals missed by 0.4 eV per atom on average, and a compound carries its elements' errors in proportion.", "The states at the Fermi level are averaged over about 0.1 eV.", "A label such as Hf1 counts that element's sites, in the structure's order.", "The formation energy is relative to hcp Hf, α-Ga and rhombohedral Sb.", "Our list of phases has no other structure of this formula, so none was compared."], "values": {"formation_energy_eV_per_atom": -0.552, "energy_above_hull_meV_per_atom": 34, "cohesive_energy_eV_per_atom": 5.54, "band_gap_eV": 0.0, "states_at_fermi_level_per_eV_per_atom": 0.44, "unenhanced_sommerfeld_coefficient_mJ_per_K2_per_mol_of_atoms": 1.03, "density_g_per_cm3": 11.97, "volume_Å3_per_atom": 20.46, "magnetic_order": "none", "formation_energy_with_spin_orbit_eV_per_atom": -0.553, "band_gap_with_spin_orbit_eV": 0.0, "states_at_fermi_level_with_spin_orbit_per_eV_per_atom": 0.45, "dimensions_of_bonding": 3, "is_polar": false, "nearest_neighbours_Å": {"Hf–Hf": 2.73, "Hf–Ga": 2.79, "Hf–Sb": 2.84}, "neighbours": {"Hf1": "3 Ga (2 at 2.79 and 1 at 2.96 Å), 2 Sb at 3.05 Å and 10 Hf (4 at 3.41, 4 at 3.47 and 2 at 3.57 Å)", "Hf2": "3 Sb (2 at 2.84 and 1 at 2.95 Å), 2 Ga at 3.05 Å and 10 Hf (2 at 3.45, 4 at 3.47 and 4 at 3.48 Å)", "Hf3": "8 Hf (2 at 2.73 to 2.89 and 6 at 3.41 to 3.48 Å), 3 Ga at 2.88 Å and 3 Sb at 2.90 Å", "Ga": "9 Hf at 2.79 to 3.05 Å and 2 Sb at 3.32 Å", "Sb": "9 Hf at 2.84 to 3.05 Å and 2 Ga at 3.32 Å"}, "lowest_mixture_of_other_formulas": [{"formula": "Hf5GaSb2", "space_group": "I4/mcm", "share_of_atoms": 0.75, "formation_energy_eV_per_atom": -0.61, "structure_is_from": "our own calculations"}, {"formula": "Hf5Ga3", "space_group": "P6_3/mcm", "share_of_atoms": 0.25, "formation_energy_eV_per_atom": -0.513, "structure_is_from": "the Materials Project"}], "energy_above_that_mixture_meV_per_atom": 34}, "structure": {"cell": {"a": 8.2, "c": 5.622}, "sites": [["Hf", "3f", 0.2513, 0, 0], ["Hf", "3g", 0.7572, 0, 0.5], ["Hf", "4h", "1/3", "2/3", 0.2428], ["Ga", "3f", 0.6124, 0, 0], ["Sb", "3g", 0.3969, 0, 0.5]], "relaxed_in": "r²SCAN", "before_relaxation": {"source": "a calculated one, made by putting other elements into a structure from the Materials Project or the Crystallography Open Database and relaxing it with the learned potential PET-OMat", "space_group": "P-62m", "cell": {"a": 8.24, "c": 5.628}, "sites": [["Hf", "3f", 0.2481, 0, 0], ["Hf", "3g", 0.7599, 0, 0.5], ["Hf", "4h", "1/3", "2/3", 0.2431], ["Ga", "3f", 0.6118, 0, 0], ["Sb", "3g", 0.3975, 0, 0.5]]}}, "notes_on_the_results": {"notes": ["The relaxed crystal is itself among the listed phases, one from Alexandria.", "No lower state came from starting with parallel spins."]}, "run_times": {"relaxation_and_ground_state": ["The learned potential PET-MAD, first guess at the structure, which DFT may not use (16 atoms): 20 s on 4 vCPUs (AMD EPYC).", "r²SCAN single point, 5 runs (16 atoms): from 26 s (36 k-points, spin-polarised) to 96 s (324 k-points) on 4 vCPUs, summing to 4.3 min.", "r²SCAN relaxation (16 atoms, 175 k-points, 5 steps): 58 s on 4 vCPUs (Intel Xeon 6975P-C).", "r²SCAN single point with band energies (16 atoms, 175 k-points, bands at 78 k-points): 65 s on 4 vCPUs (AMD EPYC 9R45).", "r²SCAN single point with density of states (16 atoms, 80 k-points, 640-point k-mesh for the density of states): 72 s on 4 vCPUs (Intel Xeon 6975P-C).", "r²SCAN+SOC single point with density of states (16 atoms, 80 k-points, 640-point k-mesh for the density of states): 3.2 min on 4 vCPUs (AMD EPYC 9R45).", "Together these used 44 vCPU-minutes."]}}